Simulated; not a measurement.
{"formula": "Cs4CaMn3Cl12", "space_group": "Im-3m", "property": "relaxed structure and formation energy", "method": {"name": "r²SCAN+U+rVV10 (U = 1.7 eV on Mn)", "program": "dft", "known_error": "On oxides and halides with a U in our tests, it missed measured formation enthalpies by 0.03 eV per atom and volumes by 2% on average. Its competing phases and elements may have used any of our builds. Put on one zero, their energies agreed within 0.13 meV per atom in nine of ten, but about one magnetic run in fifty ended in another state."}, "notes": ["A learned potential took the relaxation's first steps, and DFT finished it. No distortion of lower symmetry was looked for, except any that an order of spins or orbitals brings, so the crystal may be unstable against one.", "The hull is built from a list of measured and predicted phases of these elements, in the same method. Most of those were relaxed by a learned potential and then loosely by DFT, which in a few left the potential's cell as it was.", "The energies of the metals with a U, and of O₂, F₂ and Cl₂, each have a shift that is fitted to measured formation enthalpies.", "A label such as Cl1 counts that element's sites, in the structure's order.", "The formation energy is relative to bcc Cs, fcc Ca, Mn's fitted energy and Cl₂'s fitted energy.", "Our list of phases has no other structure of this formula, so none was compared.", "In our tests on five chlorides and bromides, the gap in r²SCAN with a U was up to 1.5 eV too narrow.", "r²SCAN+U+rVV10 can choose the wrong magnetic order, or give one to a crystal that really has none."], "structure": {"cell": {"a": 10.316}, "sites": [["Cs", "8c", 0.25, 0.25, 0.25], ["Ca", "2a", 0, 0, 0], ["Mn", "6b", 0, 0.5, 0.5], ["Cl", "12d", 0.25, 0, 0.5], ["Cl", "12e", 0.2589, 0, 0]], "relaxed_in": "r²SCAN+U+rVV10 (U = 1.7 eV on Mn)", "before_relaxation": {"source": "a calculated one from the Alexandria database", "space_group": "Im-3m", "cell": {"a": 10.457}, "sites": [["Cs", "8c", 0.25, 0.25, 0.25], ["Ca", "2a", 0, 0, 0], ["Mn", "6b", 0, 0.5, 0.5], ["Cl", "12d", 0.25, 0, 0.5], ["Cl", "12e", 0.2604, 0, 0]]}}, "values": {"formation_energy_eV_per_atom": -2.138, "energy_above_hull_meV_per_atom": 4, "band_gap_eV": 4.72, "density_g_per_cm3": 3.51, "volume_Å3_per_atom": 27.45, "magnetic_order": "antiferromagnetic", "kind_of_order_is_decided_in_this_method": true, "net_moment_μB_per_formula_unit": 0.0, "dimensions_of_bonding": 3, "is_polar": false, "nearest_neighbours_Å": {"Mn–Cl": 2.49, "Ca–Cl": 2.67, "Cs–Cl": 3.65}, "neighbours": {"Cs": "12 Cl at 3.65 Å [CsCl₁₂ cuboctahedron]", "Ca": "6 Cl at 2.67 Å [CaCl₆ octahedron]", "Mn": "6 Cl (2 at 2.49 and 4 at 2.58 Å) [MnCl₆ octahedron]", "Cl1": "2 Mn at 2.58 Å (180° apart) and 4 Cs at 3.65 Å", "Cl2": "1 Mn at 2.49 Å, 1 Ca at 2.67 Å and 4 Cs at 3.65 Å"}, "lowest_mixture_of_other_formulas": [{"formula": "CsMnCl3", "space_group": "R-3m", "share_of_atoms": 0.5, "formation_energy_eV_per_atom": -1.982, "structure_is_from": "the Materials Project"}, {"formula": "Cs2CaMnCl6", "space_group": "Fm-3m", "share_of_atoms": 0.5, "formation_energy_eV_per_atom": -2.302, "structure_is_from": "Alexandria"}], "energy_above_that_mixture_meV_per_atom": 4}, "notes_on_the_results": {"notes": ["Through its 6 Cl, Ca shares corners with 6 Mn. Through its 6 Cl, Mn shares corners with 2 Ca and 4 Mn (Mn–Cl–Mn 180°). That count leaves out Cs.", "Occupations of the d shells' natural orbitals, out of 1 for each spin, with U = 1.7 eV on Mn: Mn, majority 1.00 × 3, 0.99 × 2 and minority 0.10, 0.09, 0.03 × 2, 0.02.", "Whether the band gap is direct is left open, since the calculated cell, of 40 atoms, is nearly 8 copies of a smaller one, whose bands it folds together."]}, "run_times": {"relaxation_and_ground_state": ["The learned potential PET-OMat, first guess at the structure, which DFT may not use (20 atoms): 12 s on 4 vCPUs (Intel Xeon).", "r²SCAN+U+rVV10 single point, 4 runs (20 atoms, spin-polarised): from 17 s (3×3×3 k-mesh, light settings) to 24 s (32 k-points, light settings) on 4 vCPUs (Intel Xeon), summing to 83 s.", "r²SCAN+U+rVV10 single point, 5 runs (spin-polarised): from 15 s (20 atoms, 108 k-points) to 40 s (40 atoms, 54 k-points) on 16 vCPUs (Intel Xeon), summing to 2.0 min.", "r²SCAN+U+rVV10 relaxation (20 atoms, 3×3×3 k-mesh, spin-polarised, 4 steps): 22 s on 16 vCPUs (Intel Xeon).", "r²SCAN+U+rVV10 single point with band energies, 2 runs (40 atoms, 54 k-points, spin-polarised): 70 s (bands at 10 k-points) and 72 s (bands at 16 k-points) on 16 vCPUs (Intel Xeon).", "Together these used 83 vCPU-minutes."]}}